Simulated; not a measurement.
{"formula": "BaRuIrGe2", "space_group": "I-4m2", "property": "optical response and colour of a metal", "method": {"name": "r²SCAN", "program": "dft", "known_error": "In our tests on 21 metals, its reflectance near 633 nm missed the measured one by 4 percentage points in the median, but by 19 to 28 in copper, TiN and AuAl₂, and in an earlier test by 38 in VN."}, "notes": ["The spectrum is that of independent particles, without local fields or spin–orbit coupling. The free electrons' damping isn't calculated, but taken as 0.1 eV. The transitions between bands are smeared by 0.1 eV, and their lifetimes, which would smooth peaks and dips, are left out.", "A reflectance is a flat surface's at normal incidence, and the colour is that of its mirror reflection in daylight. They and ε are means over polarisations. The film is free-standing and has that mean ε, and the sunlight is AM1.5G. The sphere is far smaller than the wavelength, and a value for a range is a mean over photon energy. The dip is the lowest clear local minimum from 390 to 750 nm, and its place is only rough.", "The lowest plasmon is taken as the first energy at which ε₁ rises through zero with an ε₂ under 2, or under 5 if that zero is sharp. The strongest peak of energy loss can lie far higher. Over 8 eV ε₁ often grazes zero, so the plasmon can be many eV wide, and another zero could have counted. Its energy hasn't been tested against measurement."], "values": {"unscreened_plasma_energy_of_free_electrons_eV": 3.5, "least_unscreened_plasma_energy_over_polarisations_eV": 2.96, "polarisation_of_plasmon_and_onset": "along c", "lowest_plasmon_eV": 12.53, "interband_onset_eV": null, "reflectance_percent": {"450 nm": 39, "550 nm": 42, "633 nm": 41, "650 nm": 41}, "permittivity_at_633_nm": {"ε1": 5.3, "ε2": 13}, "dip_in_reflectance": {"wavelength_nm": 440, "reflectance_percent": 39}, "interband_ε2": {"0.5 eV": 12, "0.75 eV": 8.2, "1 eV": 11, "1.25 eV": 17, "1.5 eV": 21, "2 eV": 13, "3 eV": 11, "5 eV": 5.6}, "colour_CIELAB": {"L*": 71, "a*": -2, "b*": 2, "C*": 3}, "sunlight_absorbed_by_an_opaque_piece_percent": 54, "daylight_through_a_10_nm_film_percent": 32, "width_of_hyperbolic_range_eV": 0.04, "absorption_of_a_small_sphere_in_water_um2_per_um3": {"400 to 700 nm": 15, "700 to 1350 nm": 6.7}, "mean_interband_ε2_from_800_to_2500_nm": 14}, "structure": {"cell": {"a": 4.291, "c": 11.427}, "sites": [["Ba", "2a", 0, 0, 0], ["Ru", "2c", 0, 0.5, 0.25], ["Ir", "2d", 0, 0.5, 0.75], ["Ge", "4e", 0, 0, 0.3512]], "relaxed_in": "r²SCAN", "starting_structure": "a calculated one from the Alexandria database"}, "ground_state": {"method": "r²SCAN", "program": "dft", "energy_above_hull_meV_per_atom": 0, "magnetic_order": "none"}, "notes_on_the_results": {"notes": ["The free electrons' plasma energy is 3.50 eV (3.0 across c and 4.4 along c). The plasmon is given for light polarised along c, where the crystal conducts best. That polarisation's ε₁ first rises through zero at 1.04 eV, but with an ε₂ of 9.9 that is too damped to count as a plasmon. The lowest zero that is sharp, or has little loss, is the plasmon at 12.53 eV.", "Up to 8 eV, the mean ε₂ of the transitions between bands has a local peak of 22 at 1.4 eV. For light polarised along c, the ε₂ of the transitions between bands is already over 1 at 0.3 eV, the lowest energy that is looked at, so no onset is given. A clear window, in which it stays under 1 just above the plasmon, is looked for only where the plasmon lies under 5 eV.", "At 633 nm, depending on the polarisation, it reflects 44% across c and 35% along c, a contrast of 9 points.", "The absorption of a small sphere of it in water has no strong, clear peak between 0.5 and 5 eV, but rises to 58 μm² per μm³ by 5 eV. The sphere's plasmon needs ε₁ near −3.5 and a small ε₂.", "From 3.27 eV to 5.13 eV, ε₁ is negative for one polarisation and positive for another, and that is the widest of several such stretches. But to count as hyperbolic it has to be larger in size than ε₂ in both, and no such range is 0.05 eV wide. Within that stretch it comes nearest at 4.44 eV, where ε is −1.4 + 7.7i across c and 2.9 + 6.5i along c."]}, "run_times": {"this_property": ["r²SCAN single point with independent-particle optics (5 atoms, 576 k-points, 46 empty bands): 5.1 min on 4 vCPUs (AMD EPYC)."]}}